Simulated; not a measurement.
{"material": "amorphous Ta₆₄Si₁₉Te₁₇ oxide", "family": "optical oxide films and glasses", "design": {"base": "Ta", "second": "Si", "second_percent": 19, "third": "Te", "third_percent": 17, "fourth": null, "fourth_percent": 0}, "nominal_atomic_percent": {"O": 69.88, "Si": 5.72, "Ta": 19.28, "Te": 5.12}, "method": "The learned potential PET-MAD-S 1.6 cooled 6 melts of about 102 atoms (starting temperature 4100 to 4300 K) at 89 to 94 K/ps, with its pressure corrected to DFT's, to 45% of their starting temperature, and then to 300 K in a few ps. r²SCAN+rVV10 then relaxed each glass's atoms and volume at 0 K. Springs kept the hot anions from pairing. So fast a quench leaves more disorder than a real glass has, and the composition may really crystallise or unmix. VASP then calculated the cells in r²SCAN+rVV10 at one k-point, without spin. A cell counts as relaxed if no force is over 0.15 eV/Å. A learned potential proposes how the ions follow a strain or a field, and directions in which it slides are pinned. That can leave one cell's modulus a fifth too high. The moduli are Voigt's averages, an upper bound. Neighbours are counted within 1.32 times the cation's usual distance to its three nearest anions, and their means are over the cations. The mean bond length averages each kind of bond's median. The formation energy is from the elements' crystals and molecules, whose runs had their own cutoff and k-meshes, with no correction. The electrons' responses are plain r²SCAN's. The spectrum is of independent electrons on a finer mesh, with the empty bands raised by HSE06's shift. Tauc's line is fitted where α is 30,000 to 200,000 per cm, and no gap is given where it ends well below the cells' lowest transitions. The index is at 633 nm, from ε∞ in a finite field, with that spectrum's dispersion.", "check_against_measurements": {"summary": "Against measurements on dense films and bulk glasses of oxides and oxynitrides, this method's mean error, and its root-mean-square error in a change, were: density 1% low and 5% (45 cases); Young's modulus 18% low and 21% (29 cases); index 1% high and 3% (34 cases); dielectric constant κ 3% low and 37% (76 cases); Tauc gap 13% low and 23% (31 cases, and 1 with no value). Over amorphous materials of all sorts, they were 1% high and 2% for 50 bond lengths, and 1% high and 13% for 53 coordination numbers. No formation energy or thermal conductivity was compared.", "properties": {"density": {"bar": "met", "least_change_taken_as_resolved": "12%"}, "Young's modulus": {"bar": "missed, with an error in a change of 21% (23% among films), against a bar of 11% and 64% for predicting no change", "least_change_taken_as_resolved": "26%"}, "refractive index": {"bar": "missed, with an error in a change of 4.1% among films, against a bar of 3.5% and 19% for predicting no change", "least_change_taken_as_resolved": "7%"}, "dielectric constant κ": {"bar": "missed, with an error in a change of 37% (45% among films), against a bar of 15% and 90% for predicting no change", "least_change_taken_as_resolved": "57%"}, "Tauc gap": {"bar": "missed, with an error in a change of 23%, against a bar of 9% and 39% for predicting no change", "least_change_taken_as_resolved": "26%"}, "mean bond length": {"bar": "missed, with an error in a change of 2.7% among films, against a bar of 2% and 22% for predicting no change", "least_change_taken_as_resolved": "4%"}, "mean coordination number": {"bar": "missed, with an error in a change of 13% (15% among films), against a bar of 10% and 69% for predicting no change", "least_change_taken_as_resolved": "17%"}}}, "density_g_per_cm3": {"mean": 6.144, "standard_error": 0.095, "cells": 6}, "youngs_modulus_gpa": {"mean": 71.071, "standard_error": 3.717, "cells": 6}, "refractive_index": {"mean": 1.962, "standard_error": 0.025, "cells": 4}, "static_dielectric_constant": {"mean": 13.694, "standard_error": 0.878, "cells": 4}, "tauc_gap_ev": {"mean": 4.456, "standard_error": 0.068, "cells": 4}, "mean_coordination": {"mean": 4.962, "standard_error": 0.024, "cells": 6}, "mean_bond_length_angstrom": {"mean": 1.896, "standard_error": 0.003, "cells": 6}, "formation_energy_ev_per_atom": {"mean": -2.702, "standard_error": 0.014, "cells": 6}, "reuss_lower_bound_on_youngs_modulus_gpa": 56.522, "neighbours": {"O": {"Si": {"number": 0.328, "median_distance_angstrom": 1.624}, "Ta": {"number": 1.525, "median_distance_angstrom": 1.948}, "Te": {"number": 0.286, "median_distance_angstrom": 1.931}}, "Si": {"O": {"number": 4.0, "median_distance_angstrom": 1.624}}, "Ta": {"O": {"number": 5.517, "median_distance_angstrom": 1.948}}, "Te": {"O": {"number": 3.935, "median_distance_angstrom": 1.931}}}, "spectrum": {"note": "Near and below the gap it includes the defect states that so fast a quench leaves.", "photon_energy_ev": [3.5, 4.0, 4.5, 5.0, 5.5, 6.0, 6.5, 7.0, 7.5], "epsilon_2": [0.0, 0.0, 0.073, 0.485, 1.582, 3.237, 4.522, 4.743, 4.555]}, "notes_on_the_results": {"remarks": ["HSE06's highest filled and lowest empty levels at Γ, which may be a defect's, lie 4.54, 4.64, 4.72, 4.05 eV apart in the cells. It puts the six levels on each side of the gap 1.01 eV further apart, on average, than r²SCAN does.", "Tauc's line is fitted to the cells' mean r²SCAN spectrum of independent electrons, raised by that much, where α is 30,000 to 200,000 cm⁻¹. α first reaches 10,000 cm⁻¹ at 4.65 eV and 100,000 cm⁻¹ at 5.25 eV.", "The cells' own indices are 1.952, 1.898, 1.981, 2.014, and those cells' mean density is 6.071 g/cm³."]}, "run_times": ["melt and quench on the learned potential PET-MAD-S 1.6 (with VASP's single points, to correct its pressure), 6 runs (96 to 103 atoms): 4,398 to 14,898 s each on 4 vCPUs (AMD EPYC, Intel Xeon).", "r²SCAN+rVV10 relaxation in VASP, 6 runs (96 to 103 atoms): 703 to 2,202 s each on 16 vCPUs (AMD EPYC, Intel Xeon).", "r²SCAN response to a field in VASP, 4 runs (96 to 103 atoms): 2,339 to 4,453 s each on 16 vCPUs (AMD EPYC, Intel Xeon).", "r²SCAN+rVV10 force constants in VASP, 4 runs (96 to 103 atoms): 499 to 1,254 s each on 16 vCPUs (AMD EPYC, Intel Xeon).", "r²SCAN+rVV10 elastic constants in VASP, 6 runs (96 to 103 atoms): 797 to 2,314 s each on 16 vCPUs (AMD EPYC, Intel Xeon).", "HSE06 levels in VASP, 4 runs (96 to 103 atoms): 250 to 337 s each on 16 vCPUs (AMD EPYC, Intel Xeon).", "r²SCAN optical spectrum in VASP, 4 runs (96 to 103 atoms): 526 to 862 s each on 16 vCPUs (AMD EPYC, Intel Xeon)."]}